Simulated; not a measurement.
{"material": "amorphous Y₀.₉Ge₀.₁O₁.₅₅ on SiGe₃", "family": "amorphous insulators on silicon, germanium and other cubic channels", "design": {"channel": "SiGe3", "host": "Y", "guest": "Ge", "share": 0.1, "nitrogen": 0}, "what": "one cell of amorphous Y₀.₉Ge₀.₁O₁.₅₅", "formula": "Y36Ge4O62", "method": "Quenched from the melt with the learned potential PET-MAD, which also gave the vibrations, and relaxed with its cell in r²SCAN (our DFT code). The gap with vibrations is from one snapshot, so its difference from the gap at rest is noisy. A gap is at Γ. It passes over one filled level for every 20 anions, and up to as many empty ones that are spread over fewer than ten atoms. The optical permittivity is from r²SCAN in VASP.", "check_against_measurements": {"summary": "This method failed its check, against internal photoemission from one group on 12 channels and photoemission from seven groups on silicon. Between channels, a change in the insulator's conduction edge over the channel's valence edge was 0.68 eV off (root mean square), where 0.5 was allowed and predicting no change gives 0.70. A change of insulator was 0.69 eV off for electrons, against 0.64, and 0.87 for holes, against 0.92. Without silica, both were about twice as far off as predicting no change. Against internal photoemission, the conduction edges of insulators other than silica lay 0.5 eV too low on silicon, on average, and 0.5 eV too high on germanium. Barriers for holes were 0.7 eV too high on average, and Al₂O₃'s and HfO₂'s on silicon 0.9 to 2.3 eV too high. Nine of the alloy channels weren't compared, SiGe among them. The channel's gap, which the barrier for electrons subtracts, is unchecked, as are the density, the permittivity and the bonds.", "properties": {}}, "caveats": ["By our own rule, a cell is partly crystallised if its cations' strongest Bragg peak is over half a perfect crystal's. Glassy ones have 0.15 to 0.4 of it, and some lie between.", "The hybrid's gaps of these glasses can miss those of real films by about 2 eV either way. Silica's is 9.9 eV against a measured 8.9 (Afanas'ev and Stesmans, 2000)."], "quench_ps": 14.1, "partly_crystallised": false, "density_g_cm3": 4.885, "optical_permittivity_zz": 3.682, "gap_ev": {"r2scan": 3.721, "hse06": 4.727, "dielectric_dependent_pbe0": 5.654, "dielectric_dependent_pbe0_with_vibrations": 5.592}, "cations": {"Ge": {"anions_around": 4.0, "median_bond_angstrom": 1.764}, "Y": {"anions_around": 6.417, "median_bond_angstrom": 2.29}}, "largest_force_left_ev_angstrom": 0.024, "structure_from_learned_potential": {"lattice_angstrom": [[11.526, 0.0, 0.0], [0.0, 11.526, 0.0], [0.0, 0.0, 11.526]], "sites_fractional": [["Ge", 0.1497, 0.0362, 0.4918], ["Y", 0.0279, 0.5778, 0.1818], ["O", 0.1308, 0.6932, 0.3124], ["Y", 0.9786, 0.5253, 0.6044], ["Y", 0.3945, 0.1891, 0.4378], ["O", 0.334, 0.0366, 0.8134], ["O", 0.4829, 0.8243, 0.687], ["Y", 0.2166, 0.171, 0.889], ["O", 0.4825, 0.1584, 0.2748], ["O", 0.5317, 0.9709, 0.0312], ["Ge", 0.8095, 0.7457, 0.8744], ["O", 0.9333, 0.3534, 0.5306], ["O", 0.2177, 0.5039, 0.1435], ["Y", 0.7928, 0.4423, 0.4137], ["Y", 0.2305, 0.3961, 0.6912], ["Y", 0.7208, 0.4737, 0.7682], ["Y", 0.4149, 0.6679, 0.7845], ["Y", 0.6213, 0.2862, 0.2596], ["O", 0.0943, 0.2648, 0.7756], ["O", 0.6428, 0.8505, 0.2226], ["Y", 0.2758, 0.8197, 0.2743], ["O", 0.5748, 0.5863, 0.7264], ["O", 0.9419, 0.0424, 0.7519], ["O", 0.4219, 0.7145, 0.286], ["O", 0.4955, 0.6187, 0.4992], ["Y", 0.9806, 0.3831, 0.8961], ["O", 0.2683, 0.2131, 0.0723], ["O", 0.5402, 0.1193, 0.5416], ["Ge", 0.6614, 0.0436, 0.5891], ["O", 0.8703, 0.6751, 0.1762], ["Y", 0.4497, 0.1301, 0.0899], ["Y", 0.469, 0.1885, 0.7335], ["O", 0.7026, 0.1908, 0.1096], ["Y", 0.8859, 0.9014, 0.6383], ["Y", 0.3051, 0.5968, 0.4623], ["O", 0.4795, 0.3384, 0.12], ["O", 0.1334, 0.0212, 0.9911], ["O", 0.8449, 0.5968, 0.8716], ["O", 0.1064, 0.9344, 0.5971], ["Y", 0.0761, 0.3235, 0.4013], ["Y", 0.2971, 0.8979, 0.9615], ["O", 0.8048, 0.0946, 0.5596], ["O", 0.7333, 0.4388, 0.2227], ["O", 0.7471, 0.7991, 0.744], ["Y", 0.3126, 0.8979, 0.6504], ["O", 0.9983, 0.7165, 0.6281], ["O", 0.3724, 0.3013, 0.5903], ["O", 0.3538, 0.5478, 0.9356], ["O", 0.2938, 0.0583, 0.533], ["O", 0.6889, 0.8998, 0.5479], ["Y", 0.9484, 0.0192, 0.932], ["O", 0.7591, 0.0157, 0.9395], ["Y", 0.3191, 0.3627, 0.2086], ["Y", 0.6378, 0.7111, 0.5813], ["O", 0.2377, 0.2318, 0.327], ["O", 0.1432, 0.9688, 0.3531], ["Y", 0.75, 0.5562, 0.073], ["O", 0.3854, 0.4563, 0.3567], ["O", 0.5793, 0.344, 0.7336], ["Y", 0.4869, 0.391, 0.9403], ["O", 0.1105, 0.6305, 0.9896], ["O", 0.3367, 0.5443, 0.6531], ["O", 0.3133, 0.9707, 0.1516], ["O", 0.9124, 0.8843, 0.4465], ["O", 0.7154, 0.6475, 0.3999], ["O", 0.9431, 0.8225, 0.8758], ["O", 0.6779, 0.4138, 0.9497], ["Y", 0.5523, 0.5728, 0.3176], ["Y", 0.0766, 0.6958, 0.8144], ["Y", 0.8804, 0.296, 0.1658], ["Y", 0.7984, 0.7935, 0.3027], ["O", 0.8598, 0.9724, 0.2213], ["O", 0.932, 0.4506, 0.0634], ["O", 0.702, 0.7714, 0.9773], ["O", 0.2414, 0.7863, 0.7985], ["O", 0.6072, 0.3966, 0.4263], ["O", 0.8428, 0.322, 0.783], ["O", 0.293, 0.7436, 0.0873], ["O", 0.6331, 0.0655, 0.7408], ["O", 0.9696, 0.441, 0.3045], ["Y", 0.1655, 0.0958, 0.1851], ["Y", 0.0752, 0.7893, 0.4665], ["Ge", 0.254, 0.6047, 0.0351], ["Y", 0.5967, 0.9062, 0.854], ["O", 0.0125, 0.189, 0.2548], ["O", 0.3362, 0.307, 0.828], ["O", 0.0493, 0.1496, 0.4997], ["O", 0.2674, 0.7853, 0.4934], ["O", 0.5266, 0.2009, 0.9227], ["O", 0.9262, 0.2127, 0.9852], ["Y", 0.5129, 0.7715, 0.1116], ["Y", 0.7192, 0.2108, 0.9144], ["O", 0.5753, 0.6004, 0.1264], ["O", 0.1484, 0.4703, 0.5154], ["Y", 0.9361, 0.2074, 0.66], ["Y", 0.7059, 0.9958, 0.1191], ["Y", 0.5048, 0.4443, 0.5842], ["Y", 0.8932, 0.0801, 0.3696], ["O", 0.0722, 0.5066, 0.765], ["O", 0.4553, 0.7924, 0.9225], ["O", 0.787, 0.5362, 0.5977], ["O", 0.7914, 0.2379, 0.3368]]}, "structure_after_r2scan": {"lattice_angstrom": [[11.812, 0.098, 0.095], [0.098, 11.346, -0.278], [0.095, -0.278, 11.38]], "sites_fractional": [["Ge", 0.1576, 0.0377, 0.4937], ["Y", 0.022, 0.5775, 0.1879], ["O", 0.1302, 0.6861, 0.3168], ["Y", 0.9784, 0.5293, 0.5928], ["Y", 0.3962, 0.1845, 0.4342], ["O", 0.3361, 0.0362, 0.8172], ["O", 0.4841, 0.8249, 0.6923], ["Y", 0.2174, 0.1753, 0.8905], ["O", 0.4835, 0.1615, 0.2685], ["O", 0.5447, 0.9736, 0.033], ["Ge", 0.8096, 0.7472, 0.8789], ["O", 0.9341, 0.3502, 0.5298], ["O", 0.2141, 0.4986, 0.1452], ["Y", 0.7894, 0.4415, 0.4154], ["Y", 0.2296, 0.395, 0.6917], ["Y", 0.719, 0.4712, 0.7635], ["Y", 0.4138, 0.6682, 0.7873], ["Y", 0.6235, 0.2839, 0.2595], ["O", 0.0959, 0.2705, 0.7801], ["O", 0.6435, 0.8581, 0.2296], ["Y", 0.2696, 0.811, 0.2689], ["O", 0.572, 0.585, 0.7262], ["O", 0.9439, 0.0423, 0.7505], ["O", 0.419, 0.7127, 0.2736], ["O", 0.4896, 0.6219, 0.5001], ["Y", 0.9786, 0.4009, 0.8944], ["O", 0.2747, 0.2093, 0.0744], ["O", 0.5433, 0.1164, 0.5363], ["Ge", 0.6637, 0.0445, 0.5847], ["O", 0.8684, 0.6785, 0.1864], ["Y", 0.4547, 0.1328, 0.0818], ["Y", 0.4696, 0.1893, 0.7326], ["O", 0.7083, 0.1886, 0.1065], ["Y", 0.8773, 0.9, 0.641], ["Y", 0.3023, 0.5937, 0.4665], ["O", 0.4817, 0.3435, 0.123], ["O", 0.1341, 0.0241, 0.9923], ["O", 0.8393, 0.5938, 0.8764], ["O", 0.1173, 0.9419, 0.602], ["Y", 0.0756, 0.3231, 0.398], ["Y", 0.2907, 0.8954, 0.9628], ["O", 0.8042, 0.0966, 0.5616], ["O", 0.7291, 0.4391, 0.2238], ["O", 0.7468, 0.7955, 0.748], ["Y", 0.315, 0.8978, 0.6503], ["O", 0.9989, 0.7241, 0.6302], ["O", 0.3737, 0.2998, 0.5909], ["O", 0.3527, 0.5478, 0.9358], ["O", 0.2998, 0.056, 0.5298], ["O", 0.6938, 0.8952, 0.5427], ["Y", 0.9521, 0.0241, 0.9321], ["O", 0.7665, 0.0131, 0.9316], ["Y", 0.3209, 0.3613, 0.2106], ["Y", 0.634, 0.7082, 0.5827], ["O", 0.2399, 0.2297, 0.3274], ["O", 0.1464, 0.9663, 0.3518], ["Y", 0.7515, 0.5579, 0.0772], ["O", 0.3905, 0.4515, 0.3615], ["O", 0.5771, 0.3447, 0.7297], ["Y", 0.494, 0.398, 0.9443], ["O", 0.1016, 0.5917, 0.9723], ["O", 0.3323, 0.5449, 0.6552], ["O", 0.3179, 0.9626, 0.1504], ["O", 0.9172, 0.8871, 0.4499], ["O", 0.7059, 0.6484, 0.4006], ["O", 0.9418, 0.8189, 0.8833], ["O", 0.679, 0.4149, 0.9475], ["Y", 0.5497, 0.5713, 0.3146], ["Y", 0.0786, 0.6979, 0.8116], ["Y", 0.8787, 0.2923, 0.163], ["Y", 0.79, 0.7996, 0.3171], ["O", 0.8575, 0.9714, 0.2267], ["O", 0.9257, 0.4511, 0.0702], ["O", 0.7048, 0.781, 0.9853], ["O", 0.2418, 0.7843, 0.7961], ["O", 0.6084, 0.3972, 0.4288], ["O", 0.8443, 0.3249, 0.7823], ["O", 0.2523, 0.7412, 0.0781], ["O", 0.6327, 0.0631, 0.7387], ["O", 0.9658, 0.4492, 0.3139], ["Y", 0.1724, 0.0934, 0.1861], ["Y", 0.0779, 0.7942, 0.4698], ["Ge", 0.2399, 0.5924, 0.0297], ["Y", 0.5949, 0.9062, 0.8527], ["O", 0.015, 0.1887, 0.2507], ["O", 0.3355, 0.3071, 0.8305], ["O", 0.0581, 0.153, 0.4999], ["O", 0.2679, 0.785, 0.4908], ["O", 0.5323, 0.2043, 0.9196], ["O", 0.9226, 0.2159, 0.9799], ["Y", 0.518, 0.7798, 0.1166], ["Y", 0.7234, 0.2088, 0.9101], ["O", 0.5778, 0.6024, 0.1214], ["O", 0.1513, 0.4673, 0.5129], ["Y", 0.9429, 0.2082, 0.6619], ["Y", 0.7144, 0.9886, 0.1139], ["Y", 0.5001, 0.444, 0.5829], ["Y", 0.8987, 0.0838, 0.3713], ["O", 0.0653, 0.5099, 0.7513], ["O", 0.4518, 0.7947, 0.9313], ["O", 0.7881, 0.5431, 0.5973], ["O", 0.7927, 0.2389, 0.3358]]}, "run_times": ["r²SCAN and HSE06 on the channel's crystal in our DFT code (8 atoms): 227 s on 16 vCPUs (AMD EPYC).", "melt, quench and vibrations of the glass with PET-MAD, 6 runs (102 atoms): 1,871 to 2,414 s each on 4 vCPUs (AMD EPYC).", "r²SCAN relaxation of the glass in our DFT code, 6 runs (102 atoms): 98 to 624 s each on 16 vCPUs (AMD EPYC, Intel Xeon).", "levels of the glass in our DFT code, once with HSE06 and twice with dielectric-dependent PBE0, 6 runs (102 atoms): 243 to 531 s each on 16 vCPUs (AMD EPYC, Intel Xeon).", "melt and quench of the insulator on the channel with PET-MAD, 10 runs (224 atoms): 868 to 2,345 s each on 16 vCPUs (AMD EPYC).", "r²SCAN relaxation of the stack in our DFT code, 10 runs (224 atoms): 247 to 515 s each on 16 vCPUs (AMD EPYC, Intel Xeon)."]}